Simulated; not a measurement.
{"material": "amorphous As₃₈Si₂₉Se₃₃", "nominal_atomic_percent": {"As": 38.0, "Se": 33.0, "Si": 29.0}, "how_its_cells_were_made": "A learned potential (a NEP) cooled 6 melts of about 100 atoms (starting temperature 1200 K) at 0.7 K/ps, under 0.3 GPa, and another, PET-MAD, annealed them. VASP, in r²SCAN+rVV10 without spin, then relaxed each glass's atoms and volume at 0 K. The melts were cooled under a load, which was chosen to bring six trial glasses near their measured densities. So fast a quench leaves more disorder than a real glass has, and the composition may really crystallise or unmix.", "cell": "Number 4 of 6. One cell's values scatter about the glass's.", "atoms_in_the_cell": {"As": 38, "Se": 33, "Si": 29}, "structure": {"method": "A learned potential's quench, last relaxed in r²SCAN+rVV10 by our DFT code.", "cubic_cell_side_angstrom": 13.971, "positions_angstrom": {"As": [[0.97, 8.6, 2.8], [11.05, 7.8, 5.64], [7.65, 6.02, 5.4], [2.28, 3.98, 11.53], [6.85, 9.28, 12.79], [2.28, 3.0, 9.26], [8.59, 13.49, 11.99], [0.07, 5.49, 5.52], [3.1, 5.14, 8.23], [10.86, 11.77, 7.59], [6.35, 11.4, 0.8], [1.03, 0.57, 10.84], [6.96, 13.59, 1.84], [2.1, 12.6, 9.63], [9.32, 9.87, 12.73], [7.34, 13.19, 8.61], [13.2, 4.84, 9.06], [12.13, 4.71, 2.17], [8.46, 12.07, 5.14], [7.44, 2.53, 3.22], [6.33, 12.98, 4.13], [7.04, 1.13, 5.21], [11.49, 4.51, 6.14], [9.91, 2.55, 3.57], [10.4, 4.91, 3.95], [9.59, 11.26, 3.14], [7.57, 10.01, 2.43], [1.67, 7.09, 4.65], [9.41, 13.16, 1.63], [7.51, 9.8, 5.64], [1.19, 8.25, 8.31], [8.49, 9.23, 7.9], [10.2, 6.38, 7.41], [3.0, 6.13, 10.5], [9.67, 11.52, 10.88], [4.38, 4.21, 5.12], [4.75, 8.74, 9.37], [2.68, 3.6, 3.47]], "Se": [[5.84, 5.58, 1.92], [2.55, 6.0, 0.39], [12.94, 10.23, 10.47], [4.9, 11.93, 11.31], [8.83, 6.34, 0.98], [9.7, 2.86, 6.7], [5.99, 2.74, 8.01], [4.57, 8.47, 2.77], [7.06, 5.93, 9.37], [10.7, 3.0, 1.25], [2.76, 11.97, 2.77], [0.6, 1.72, 0.49], [3.55, 13.45, 13.66], [5.67, 7.22, 6.15], [13.52, 10.32, 5.29], [11.63, 13.39, 5.93], [0.18, 11.87, 13.92], [2.93, 9.6, 13.57], [3.01, 0.95, 6.42], [11.28, 1.47, 9.3], [13.17, 2.48, 5.95], [12.38, 3.97, 12.42], [3.16, 1.25, 3.13], [13.93, 7.12, 12.16], [6.05, 7.01, 12.72], [10.35, 6.84, 11.01], [3.16, 10.19, 5.8], [5.33, 12.36, 7.54], [11.4, 8.6, 1.75], [5.59, 1.56, 11.34], [0.59, 12.52, 7.77], [4.36, 2.82, 0.14], [11.91, 0.17, 12.5]], "Si": [[6.52, 13.48, 10.84], [12.9, 8.74, 8.73], [2.89, 9.85, 3.56], [5.3, 6.76, 10.59], [1.25, 8.94, 6.07], [9.16, 8.24, 2.23], [11.48, 1.42, 7.02], [2.36, 11.64, 0.56], [4.42, 1.84, 9.39], [0.88, 5.94, 7.73], [8.45, 11.88, 13.78], [11.77, 6.74, 9.19], [11.87, 6.2, 12.61], [6.42, 4.58, 3.89], [8.86, 8.03, 4.6], [0.18, 13.96, 13.0], [2.81, 1.29, 0.89], [11.12, 6.49, 0.86], [3.75, 13.84, 8.34], [12.72, 0.03, 10.34], [6.57, 7.81, 8.17], [3.86, 4.52, 1.58], [12.73, 12.03, 9.07], [2.81, 8.07, 1.37], [5.0, 2.1, 6.03], [6.14, 10.12, 10.67], [11.92, 9.73, 6.79], [0.12, 4.98, 11.25], [7.89, 11.0, 9.4]]}}, "density": {"method": "The volume that VASP's r²SCAN+rVV10 gave after the learned potential's quench.", "known_error": "It was about 4% under the measured density in 32 chalcogenide glasses and films.", "g_per_cm3": 3.82}, "thermal_conductivity": {"method": "Calculated by the harmonic theory of Allen and Feldman, in r²SCAN+rVV10 without spin, by our plane-wave PAW DFT code. That relaxed the cell's atoms again at its volume, to 0.003 eV/Å, and found its force constants by perturbation theory, at 300 eV and Γ. They were interpolated to 4×4×4 wavevectors, with the long-ranged forces of the Born charges. A mode's diffusivity sums its couplings to the others by the heat flux, and we gave that sum's delta function a Gaussian's standard deviation of 0.54 meV, which is four spacings of the lower half of the modes. The modes have Bose–Einstein statistics, and the structure is frozen at every temperature. Anharmonicity, the long free paths of sound waves, any electrons' heat and a film's interfaces are left out.", "known_error": "It usually reads low, and it failed its check on changes. For about 35 chalcogenide glasses and films at room temperature, it gave a median of about 0.75 of the measured value, and 0.6 to 1.15 for eight in ten. Most bulk selenides read about 0.7, as did Ge₂Sb₂Te₅, the best-measured film, while one laboratory's films and two Te-rich glasses mostly read high. It followed the changes among bulk Ge–Ga–Se glasses, but among like tellurides it did worse than assuming none. Other temperatures are unchecked, and many such glasses soften or crystallise below 600 K.", "at_300_k_w_per_m_k": 0.184, "along_x_y_and_z_at_300_k_w_per_m_k": [0.138, 0.208, 0.206], "by_temperature_w_per_m_k": {"100 K": 0.156, "150 K": 0.17, "200 K": 0.177, "250 K": 0.181, "300 K": 0.184, "400 K": 0.186, "500 K": 0.188, "600 K": 0.188}}, "dielectric_response": {"method": "Perturbation theory in r²SCAN+rVV10 by our DFT code, on one shifted k-point, with the ions' part from the harmonic modes at Γ. One soft mode can dominate that part in a cell.", "known_error": "These weren't checked against measurements, and defect levels in a quenched cell's gap can inflate them. In 99 chalcogenide cells the electronic constant was a median 6% above that of a method in VASP, and the static one 9%. In this cell, the program warned that the k-points may be too few for this response.", "electronic_dielectric_constant": 8.23, "static_dielectric_constant": 9.91, "mean_born_charges_e": {"As": -0.15, "Se": -1.4, "Si": 1.79}}, "run_times": ["r²SCAN+rVV10 relaxation, perturbation theory with a field and Allen–Feldman sums in our DFT code (100 atoms): 837 s on 16 vCPUs (AMD EPYC)."]}